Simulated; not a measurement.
{"formula": "HfFeRhAl", "space_group": "F-43m", "property": "band gap and magnetic moments under pressure", "method": {"name": "r²SCAN, from cells of slightly less and more volume with the shape and atoms relaxed, at 0 K", "program": "dft", "known_error": "In our tests of r²SCAN on nine mostly stiff crystals without moments, the gap's dE/d ln V was on average 1.0 eV from the measured one and its dE/dP 7 meV per GPa, though a soft crystal's error per GPa can be many times that, and those tests say nothing of a magnet's slopes."}, "notes": ["The slopes leave out spin–orbit coupling, which can change them.", "The remaining notes are on the crystal's structure and ground state.", "r²SCAN puts the magnetic metals Cr, Fe and Co too low in energy beside many of their compounds, so one that has been made can seem unstable, most of all where that element is among its competing phases.", "r²SCAN can choose the wrong magnetic order, or give one to a crystal that really has none."], "caution": "Some of these results are doubtful; see the notes after them.", "values": {"gap_slope_with_pressure_meV_per_GPa": null, "gap_slope_with_log_volume_eV": null, "least_direct_gap_slope_with_log_volume_eV": -0.96, "log_moment_slope_with_log_volume": 10.6, "hydrostatic_bulk_modulus_GPa": 176}, "structure": {"cell": {"a": 6.133}, "sites": [["Hf", "4a", 0, 0, 0], ["Fe", "4c", 0.25, 0.25, 0.25], ["Rh", "4d", 0.75, 0.75, 0.75], ["Al", "4b", 0.5, 0.5, 0.5]], "relaxed_in": "r²SCAN", "starting_structure": "a calculated one from the Open Quantum Materials Database"}, "ground_state": {"method": "r²SCAN", "program": "dft", "energy_above_hull_meV_per_atom": 60, "band_gap_eV": 0.28, "band_gap_with_spin_orbit_eV": 0.24, "magnetic_order": "antiferromagnetic"}, "notes_on_the_results": {"notes": ["With 1% less and more volume (steps of 0.01 in ln V), and the shape and atoms relaxed, in the same magnetic order, the pressure changes by +1.79 and −1.72 GPa, which is a bulk modulus of 176 GPa.", "The r²SCAN gap changes by +33 meV when squeezed and by −48 meV when stretched. Those make no single slope, as the bottom of the conduction bands moves to another k-point when squeezed. The squeezed side alone gives a dE/d ln V of −3.26 eV and the stretched side −4.81, and neither counts as a result.", "The least direct gap changes by +9 meV when squeezed and by −10 meV when stretched, so its dE/d ln V is −0.96 eV and its dE/dP is 5.5 meV per GPa.", "The integral of the spin density's size, which is 0.24 μB per atom, changes by −11.18% when squeezed and by +10.10% when stretched, so d ln m/d ln V is 10.64.", "A slope of under 1 eV in the volume is within the method's error, so even its sign is unsure.", "The remaining notes are on the crystal's structure and ground state.", "Calculated moments can open a gap as narrow as this crystal's in one that is really a metal, as r²SCAN's do in TaSe₂, though a real gap may also be wider."]}, "run_times": {"this_property": ["r²SCAN relaxation in a fixed cell, 5 runs (8 atoms, 392 k-points, spin-polarised): from 8 s to 13 s (both of those: 3 steps) on 16 vCPUs (AMD EPYC), summing to 49 s.", "r²SCAN single point with band energies, 3 runs (8 atoms, 392 k-points, spin-polarised): from 12 s (bands at 100 k-points) to 18 s (bands at 151 k-points) on 16 vCPUs (AMD EPYC), summing to 43 s.", "Together these used 25 vCPU-minutes."]}}